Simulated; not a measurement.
{"formula": "Rb6(AsF6)F6", "space_group": "R-3", "property": "magnetic ordering temperature, exchange couplings and magnons", "method": {"name": "r²SCAN linear response, with a classical Monte Carlo", "program": "The DFT code and UppASD 6.0.2"}, "notes": ["These values belong to the calculated collinear order, which may well not be the real one, and another order would have others.", "The spins are turned slightly, with all the electrons free to relax, and the energy is mapped on E = −Σ J e·e over pairs of unit vectors, so a positive J favours parallel spins.", "The Curie–Weiss temperature is much rougher than an ordering temperature, and can have the wrong sign where couplings compete.", "A coupling's neighbours are the number of such pairs that an atom of its first site has, on average.", "An element's sites are numbered as they come in the structure.", "The remaining notes are on the crystal's structure and ground state.", "r²SCAN can give a metal moments that are too large, or that the real one lacks, and can choose the wrong order."], "caution": "Some of these results are doubtful; see the notes after them.", "structure": {"cell": {"a": 10.688, "c": 13.892}, "sites": [["Rb", "18f", 0.0081, 0.2636, 0.7536], ["As", "3a", 0, 0, 0], ["F", "18f", 0.0071, 0.2547, 0.2572], ["F", "18f", 0.0728, 0.1536, 0.0721]], "relaxed_in": "r²SCAN", "starting_structure": "a calculated one from the Alexandria database"}, "values": {"curie_temperature_K": 28, "mean_field_temperature_K": 45, "curie_weiss_temperature_K": 45, "model_keeps_the_order": true, "magnon_bandwidth_meV": 238, "spin_wave_stiffness_meV_Å2": 279, "exchange_stiffness_pJ_per_m": 0.24, "mean_spins_with_what_they_induce_μB": {"F1": 0.17}, "chief_couplings": [{"pair": "F1–F1", "distance_Å": 3.63, "neighbours": 1, "J_meV": -0.2}, {"pair": "F1–F1", "distance_Å": 4.08, "neighbours": 1, "J_meV": 0.72}, {"pair": "F1–F1", "distance_Å": 4.63, "neighbours": 2, "J_meV": 2.88}, {"pair": "F1–F1", "distance_Å": 4.65, "neighbours": 2, "J_meV": 0.32}, {"pair": "F1–F1", "distance_Å": 4.75, "neighbours": 2, "J_meV": 1.07}, {"pair": "F1–F1", "distance_Å": 4.88, "neighbours": 2, "J_meV": 2.33}, {"pair": "F1–F1", "distance_Å": 8.59, "neighbours": 1, "J_meV": -0.38}]}, "ground_state": {"method": "r²SCAN", "program": "dft", "energy_above_hull_meV_per_atom": 73, "magnetic_order": "ferromagnetic", "kind_of_order_is_decided_in_this_method": false}, "notes_on_the_results": {"notes": ["No d or f shell in it has a moment of over 0.25 μB, so the model takes the atoms with the largest moments for its spins. Such moments needn't act as rigid spins, so its temperatures may be far off.", "An oxide or a halide without a gap is often a false metal, whose couplings can be far from the real crystal's.", "In this calculation it is a metal.", "All of one atom's couplings add up to: F1 +11.7 meV. The model fades them out between 12 and 24 Å, and each sum is of the faded ones, though the chief couplings are given whole.", "In the model this order is stable against every small turn, so no spiral, canting or other order lies lower.", "Moments this small change their size as they turn, which the model leaves out, so the temperatures may be wrong by a factor of two or more.", "The magnons are from linear spin-wave theory without anisotropy. Their stiffness is the geometric mean of three principal values that run from 220 to 460 meV Å². The higher magnons would be broadened by the electrons' spin flips. The model holds these small moments at a fixed size, so its magnons may be far off.", "The response is on a k-mesh of 200 points, with a smearing of 0.1 eV.", "A metal's distant couplings converge slowly. In our test on 142 metals of up to 16 atoms, by the force theorem, a k-mesh 1.5 times as fine, with the couplings faded out by 36 Å, changed the mean-field temperature by a median 1%. It changed those stiffnesses and magnon speeds that we would give as values by a median 3%, and one in ten by over 14%, and it reversed the order's stability against small turns in 9 of the metals.", "The remaining notes are on the crystal's structure and ground state.", "The magnetic order is undecided, since the lowest states are too close to rank with confidence.", "The ground state's Fermi level lies about 0.1 eV below a gap of about 4.8 eV, with 1 hole between them for every 19 atoms. The crystal's carriers and moments are those of holes in its anions' p bands. A functional without exact exchange spreads such holes too far, and so can a hybrid on the same symmetric structure. A real crystal would probably trap them, on single anions or in bonds between two, and not be a magnetic metal."]}, "run_times": {"this_property": ["r²SCAN single point (19 atoms, 32 k-points, spin-polarised, light settings): 26 s on 4 vCPUs (Intel Xeon).", "r²SCAN single point with exchange couplings (19 atoms, 200 k-points, spin-polarised): 6.9 min on 8 vCPUs (Intel Xeon).", "UppASD, classical Heisenberg Monte Carlo temperature scan with the model's ground state and spin waves (6 spins and 2,250 couplings per cell, supercells of some thousands of spins): 2.5 min on 2 vCPUs (AMD EPYC).", "Together these used 62 vCPU-minutes."]}}